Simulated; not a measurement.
{"formula": "MgVPd14", "space_group": "P4/mmm", "property": "plasma frequency and Fermi velocity", "method": {"name": "r²SCAN", "program": "The DFT code and BoltzTraP2 26.3.1", "known_error": "In our tests on 28 metals, its plasma frequencies missed the measured ones by 13% in the median and were mostly too high, most of all in the magnets Fe and FeSn, at 1.7 and 2.6 times the measured."}, "notes": ["BoltzTraP2 interpolated the bands from 10625 irreducible k-points. The sums over the Fermi surface are at 300 K, without spin–orbit coupling. The plasma frequency is Drude's, unscreened. All electrons are taken to have one mean free path λ, which isn't calculated. Correlations that make electrons heavier are left out.", "These are the figures of the magnetic order that is given, and can change much with that order.", "The remaining notes are on the crystal's structure and ground state.", "r²SCAN can give a metal moments that are too large, or that the real one lacks, and can choose the wrong order."], "values": {"plasma_frequency_eV": 4.05, "rms_fermi_velocity_1e5_m_per_s": 3.04, "resistivity_times_mean_free_path_1e-16_ohm_m2": 11.2, "lowest_plasma_frequency_eV": 3.57, "highest_plasma_frequency_eV": 4.28, "resistivity_times_mean_free_path_along_best_axis_1e-16_ohm_m2": 10.1, "resistivity_times_mean_free_path_along_worst_axis_1e-16_ohm_m2": 14.2, "spin_polarisation_of_current_percent": -9}, "structure": {"cell": {"a": 5.51, "c": 7.828}, "sites": [["Mg", "1a", 0, 0, 0], ["V", "1c", 0.5, 0.5, 0], ["Pd", "1b", 0, 0, 0.5], ["Pd", "1d", 0.5, 0.5, 0.5], ["Pd", "2e", 0, 0.5, 0.5], ["Pd", "2f", 0, 0.5, 0], ["Pd", "8r", 0.2528, 0.2528, 0.2446]], "relaxed_in": "r²SCAN", "starting_structure": "a calculated one from the Alexandria database"}, "ground_state": {"method": "r²SCAN", "program": "dft", "energy_above_hull_meV_per_atom": 20, "magnetic_order": "ferromagnetic"}, "notes_on_the_results": {"notes": ["The plasma frequency is 4.28 eV in the ab plane and 3.57 along c, with a root mean square of 4.05.", "The resistivity times λ is 10.1 × 10⁻¹⁶ Ω m² in the ab plane and 14.2 along c, with a harmonic mean of 11.2.", "The mean plasma frequency is 2.74 eV for the majority spin and 2.99 eV for the minority spin, which add in squares. In these sums the two spins have 0.67 and 0.34 states per eV and atom, with root-mean-square velocities of 2.53 and 3.84 × 10⁵ m/s. With one relaxation time, the current's spin polarisation is 9%, in favour of the minority spin."]}, "run_times": {"this_property": ["r²SCAN single point with band energies, 79 runs (16 atoms, 864 k-points, spin-polarised): from 39 s (bands at 100 k-points) to 3.2 min (bands at 160 k-points) on 16 vCPUs, summing to 2.4 h.", "BoltzTraP2, band interpolation and Boltzmann transport, 5 runs (16 atoms, 32 bands): from 4 s (40 irreducible k-points) to 28 s (1,443 irreducible k-points) on 4 vCPUs (AMD EPYC), summing to 72 s.", "BoltzTraP2, band interpolation and Boltzmann transport, 2 runs (16 atoms, 32 bands): 1.8 min (3,888 irreducible k-points) and 11 min (10,625 irreducible k-points) on 32 vCPUs (AMD EPYC).", "Together these used 45 vCPU-hours."]}}